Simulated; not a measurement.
{"formula": "PbMoO4", "space_group": "I4_1/a", "property": "relaxed structure and ground state", "method": {"name": "r²SCAN", "program": "VASP 6.6.1", "in_general": "The crystal is relaxed with density functional theory in VASP, a plane-wave PAW code, using r²SCAN, a meta-GGA functional, with spin. DFT starts from a learned potential's guess (PET-MAD or PET-OMat) where that lies near the starting structure, and from the starting structure too where the guess goes far. A few collinear magnetic orders are tried wherever a moment survives, and the relaxation keeps the starting symmetry unless such an order lowers it. All this is at 0 K, for perfectly ordered crystals, without zero-point energy, spin–orbit coupling, a Hubbard U or long-range dispersion forces. VASP gives the energies, forces and stresses, and our own optimiser moves the atoms and the cell, with the stress corrected for the finite cutoff.", "caveats": ["Spin–orbit coupling, which is left out, may narrow this gap. In our tests on 186 insulators with lead, pooled over methods from PBE and r²SCAN to hybrids and G₀W₀, it took 0.3 eV off the gap in the median, and up to 1.4."]}, "values": {"volume_Å3_per_atom": 14.99, "density_g_per_cm3": 6.78, "formation_energy_eV_per_atom": -1.982, "cohesive_energy_eV_per_atom": 5.26, "band_gap_eV": 3.0, "least_direct_gap_eV": 3.14, "magnetic_order": "none"}, "structure": {"origin_choice": 2, "cell": {"a": 5.457, "c": 12.076}, "sites": [["Pb", "4a", 0, 0.25, 0.125], ["Mo", "4b", 0, 0.25, 0.625], ["O", "16f", 0.1385, 0.0165, 0.7063]], "relaxed_in": "r²SCAN", "starting_structure": "a measured one from the Crystallography Open Database", "before_relaxation": {"space_group": "I4_1/a", "origin_choice": 2, "cell": {"a": 5.431, "c": 12.106}, "sites": [["Pb", "4a", 0, 0.25, 0.125], ["Mo", "4b", 0, 0.25, 0.625], ["O", "16f", 0.1366, 0.0148, 0.7061]]}}, "measured": ["Measured at an unlisted temperature: a = 5.431 Å and c = 12.106 Å (Leciejewicz, Zeitschrift für Kristallographie 121, 158, 1965; COD 9008105). The relaxed volume is 0.7% larger. In the measured cell, the relaxed fractional coordinates put every atom within 0.02 Å of its measured place."], "notes_on_the_results": {"notes": ["Relaxed PbMoO₄: space group I4_1/a, 12 atoms in the primitive cell, 14.99 Å³ per atom, 6.78 g/cm³", "Neighbours: Pb has 8 O (4 at 2.62 and 4 at 2.64 Å) [PbO₈ triangular dodecahedron]. Mo has 4 O at 1.78 Å [MoO₄ tetrahedron]. O has 1 Mo at 1.78 Å and 2 Pb at 2.62 and 2.64 Å. The shortest Pb–Mo distance is 3.86 Å.", "Formation energy: −1.982 eV per atom, from fcc Pb (space group Fm-3m), bcc Mo (space group Im-3m) and O₂ molecules.", "Magnetism: no moments survive from a start with parallel spins.", "Band gap (r²SCAN): 3.00 eV, indirect, from a point near k = (0.33, 0.41, 0) to a point near k = (0.47, 0.03, 0.08). The least direct gap is 3.14 eV, at a point near k = (0.47, 0.02, 0). Spin–orbit coupling, which is left out, may narrow this gap. In our tests on 186 insulators with lead, pooled over methods from PBE and r²SCAN to hybrids and G₀W₀, it took 0.3 eV off the gap in the median, and up to 1.4. Here k is in the reciprocal axes of the conventional cell."]}, "run_times": {"this_calculation": ["VASP, r²SCAN single point (12 atoms, 32 k-points, spin-polarised, light settings): 2.2 min on 4 vCPUs (AMD EPYC).", "The learned potential PET-OMat, finite-difference Hessian to precondition DFT's relaxation, 2 runs (12 atoms): 8 to 10 s each on 4 vCPUs (AMD EPYC).", "VASP, r²SCAN relaxation (12 atoms, 32 k-points, 3 steps): 5.1 min on 4 vCPUs (AMD EPYC).", "VASP, r²SCAN relaxation (12 atoms, 128 k-points, 3 steps): 3.9 min on 16 vCPUs (AMD EPYC).", "VASP, r²SCAN single point with band energies (12 atoms, 75 k-points, bands at 93 k-points): 3.6 min on 16 vCPUs (Intel Xeon).", "Together these used 2.5 vCPU-hours."]}}